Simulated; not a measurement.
{"formula": "UPd2Ga", "space_group": "Pnma", "property": "Bader charges", "method": {"name": "r²SCAN, with Bader's analysis of the density", "program": "our DFT code", "known_error": "In our tests on over 100 crystals, our DFT code's and VASP's mean charges of an element differed by 0.01 e in the median, and by about 0.3 e at most, in perchlorates, where our DFT code's match a calculation with all the electrons."}, "notes": ["A Bader charge is not an oxidation state: in a salt it's usually smaller, and in an alloy it also counts how the atoms share the space.", "Our own script averages the atoms' charges, and gives any maximum of the density on a bond between two like atoms of a non-metal or metalloid to those atoms.", "Electrons between the atoms, as in an electride, count as an atom's unless the density has a maximum there.", "The values leave out spin–orbit coupling.", "The remaining notes are on the crystal's structure and ground state.", "A partly filled 5f shell has several states in r²SCAN, and a calculation can end in one that is up to 0.1 eV per atom above the lowest, with another gap and another ranking of the magnetic orders. In our tests, r²SCAN's volumes for metals with moments on uranium ran from 4% too small to 7% too large.", "DFT can miss strong correlation in the 5f bands of uranium, so the real states at the Fermi level may be quite different.", "r²SCAN can give a metal moments that are too large, or that the real one lacks, and can choose the wrong order."], "caution": "The crystal's structure or ground state is in some doubt; see the notes after the results.", "structure": {"cell": {"a": 7.459, "b": 7.079, "c": 5.701}, "sites": [["U", "4c", 0.0332, 0.25, 0.1493], ["Pd", "8d", 0.1817, 0.052, 0.5794], ["Ga", "4c", 0.3833, 0.25, 0.8443]], "relaxed_in": "r²SCAN", "starting_structure": "a calculated one from the Materials Project"}, "values": {"mean_charges_e": {"U": 1.53, "Pd": -0.83, "Ga": 0.13}, "mean_basin_volumes_Å3": {"U": 21.4, "Pd": 19.8, "Ga": 14.2}}, "ground_state": {"method": "r²SCAN", "program": "our DFT code", "energy_above_hull_meV_per_atom": 2, "magnetic_order": "antiferromagnetic"}, "notes_on_the_results": {"notes": ["The remaining notes are on the crystal's structure and ground state.", "The ground state's moments on uranium are the spins alone, without the orbital moments that spin–orbit coupling brings. The real moments on uranium, and their order, may be quite different, and in many such metals they vanish.", "In its magnetic order, a distortion shifts atoms by up to 0.02 Å, which is averaged out in the structure that is given.", "Spin–orbit coupling takes the ground state's density of states at the Fermi level from 0.56 to 0.72 per eV per atom. So large a change may come from a sharp peak, and is then unreliable."]}, "run_times": {"this_property": ["Our DFT code, r²SCAN single point with Bader charges (32 atoms, 180 k-points, spin-polarised): 12 min on 16 vCPUs (AMD EPYC)."]}}